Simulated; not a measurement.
{"formula": "Cs2RbGe2Cl7", "space_group": "C2/m", "property": "spin–orbit splittings at the band edges", "method": {"name": "r²SCAN with spin–orbit coupling", "program": "dft", "known_error": "In our tests on 11 semiconductors with no atom heavier than tellurium, r²SCAN's split-off energies were typically 5% under the measured ones (in Carrier and Wei, arXiv:cond-mat/0403409), while its gaps are usually too narrow, and its spin splittings have had only one test against measurement (Sakano et al., arXiv:1205.3005)."}, "notes": ["The bands, and so the gap, were made self-consistent with spin–orbit coupling, with no atom moved.", "The crystal has an inversion, which with time reversal keeps every level twofold, so no band's spins are split.", "Coordinates of k are in the reciprocal axes of the conventional cell.", "The remaining notes are on the crystal's structure and ground state.", "The gap of a halide in r²SCAN+rVV10 is typically 25 to 35% too narrow, by our tests."], "structure": {"cell": {"a": 7.438, "b": 7.515, "c": 14.026, "beta": 103.8}, "sites": [["Cs", "4i", 0.1828, 0, 0.3612], ["Rb", "2a", 0, 0, 0], ["Ge", "4i", 0.3924, 0, 0.8061], ["Cl", "2b", 0, 0.5, 0], ["Cl", "4i", 0.2954, 0, 0.612], ["Cl", "8j", 0.1761, 0.2302, 0.8167]], "relaxed_in": "r²SCAN+rVV10", "starting_structure": "a calculated one from the Alexandria database"}, "values": {"r²SCAN_gap_without_the_coupling_eV": 2.13, "r²SCAN_gap_with_the_coupling_eV": 2.08, "valence_top_at": "zone-boundary point k = (0, 1, 0)", "conduction_bottom_at": "zone-boundary point k = (1, 0, −0.5)", "valence_spin_splitting_meV": 0, "valence_spin_splitting_coefficient_α_eV_Å": 0, "conduction_spin_splitting_meV": 0, "conduction_spin_splitting_coefficient_α_eV_Å": 0}, "ground_state": {"method": "r²SCAN+rVV10", "program": "dft", "energy_above_hull_meV_per_atom": 26, "magnetic_order": "none"}, "notes_on_the_results": {"notes": ["Without the coupling, neither edge is a threefold level that lies clear of the other bands, so no split-off energy is given."]}, "run_times": {"this_property": ["r²SCAN single point, 2 runs (12 atoms): 11 s (24 k-points) and 26 s (120 k-points) on 4 vCPUs (Intel Xeon).", "r²SCAN single point with band energies (12 atoms, 24 k-points, bands at 78 k-points): 18 s on 16 vCPUs (Intel Xeon).", "r²SCAN single point with band energies, 2 runs (12 atoms, 24 k-points): 16 s (bands at 15 k-points) and 18 s (bands at 23 k-points) on 4 vCPUs (Intel Xeon).", "r²SCAN+SOC single point with band energies (12 atoms, 24 k-points, with a search for the band edges over many further k-points): 31 s on 16 vCPUs (Intel Xeon).", "Together these used 18 vCPU-minutes."]}}